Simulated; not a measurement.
{"formula": "Tl3PS4", "space_group": "Pnma", "property": "relaxed structure and ground state", "method": {"name": "B3LYP", "program": "dft", "in_general": "The crystal is relaxed with density functional theory in a plane-wave PAW code, using B3LYP, a hybrid functional that was fitted to molecules, with a fifth of exact exchange, with spin. DFT starts from a learned potential's guess (PET-MAD or PET-OMat) where that lies near the starting structure, and from the starting structure too where the guess goes far. A few collinear magnetic orders are tried wherever a moment survives, and the relaxation keeps the starting symmetry unless such an order lowers it. All this is at 0 K, for perfectly ordered crystals, without zero-point energy, spin–orbit coupling, a Hubbard U or long-range dispersion forces. Here r²SCAN relaxes each crystal first and searches its magnetic orders. B3LYP then relaxes it again on a coarser k-mesh, and its energy is corrected to the usual mesh by the change that r²SCAN shows between the two. In HSE06, where we tested it, that leaves an error of about 2 meV per atom in an insulator, and up to 20 in a metal. Where both functionals give a crystal no moments and a gap of over 0.15 eV, and r²SCAN shows that the coarser mesh displaces its structure, that is corrected in the same way.", "caveats": ["Spin–orbit coupling, which is left out, may narrow this gap. In our tests on 202 insulators with thallium, pooled over methods from PBE and r²SCAN to hybrids and G₀W₀, it took 0.15 eV off the gap in the median, and up to 1.0."]}, "structure": {"cell": {"a": 9.488, "b": 11.638, "c": 9.452}, "sites": [["Tl", "4c", 0.0764, 0.25, 0.1147], ["Tl", "8d", 0.0797, 0.5631, 0.3014], ["P", "4c", 0.2127, 0.25, 0.5288], ["S", "4c", 0.0131, 0.25, 0.4451], ["S", "4c", 0.1912, 0.25, 0.7484], ["S", "8d", 0.1771, 0.6052, 0.9691]], "relaxed_in": "B3LYP", "starting_structure": "a measured one from the Crystallography Open Database", "before_relaxation": {"space_group": "Pnma", "cell": {"a": 8.733, "b": 10.849, "c": 8.959}, "sites": [["Tl", "4c", 0.1219, 0.25, 0.1115], ["Tl", "8d", 0.0551, 0.5488, 0.3029], ["P", "4c", 0.224, 0.25, 0.527], ["S", "4c", 0.011, 0.25, 0.438], ["S", "4c", 0.202, 0.25, 0.755], ["S", "8d", 0.16, 0.5964, 0.965]]}}, "values": {"volume_Å3_per_atom": 32.62, "density_g_per_cm3": 4.92, "formation_energy_eV_per_atom": -0.538, "band_gap_eV": 3.65, "least_direct_gap_eV": 3.72, "magnetic_order": "none"}, "measured": ["Measured at an unlisted temperature: a = 8.733 Å, b = 10.849 Å and c = 8.959 Å (Bulletin de la Societe Chimique de France, page 429, 1981; COD 1530880). The relaxed volume is 23.0% larger. In the measured cell, the relaxed fractional coordinates put the farthest atom 0.40 Å from its measured place."], "notes_on_the_results": {"notes": ["Relaxed Tl₃PS₄: space group Pnma, 32 atoms in the primitive cell, 32.62 Å³ per atom, 4.92 g/cm³", "Neighbours: Tl1 has 4 S (2 at 3.04, 1 at 3.18 and 1 at 3.63 Å) [TlS₄, with angles of 67, 89, 96 and 173°; 1 more S at 4.18 Å]. Tl2 has 5 S at 3.12 to 3.42 Å [2 more S at 3.94 to 4.04 Å]. P has 4 S (1 at 2.05, 2 at 2.06 and 1 at 2.09 Å). S1 has 1 P at 2.05 Å and 3 Tl (1 at 3.18 and 2 at 3.35 Å). S2 has 1 P at 2.09 Å and 5 Tl (2 at 3.12, 2 at 3.40 and 1 at 3.63 Å). S3 has 1 P at 2.06 Å and 3 Tl (1 at 3.04, 1 at 3.31 and 1 at 3.42 Å). The shortest Tl–P distance is 3.71 Å.", "Formation energy: −0.538 eV per atom, from hcp Tl (space group P6_3/mmc), black P (space group Cmce; measured enthalpies usually start from red P or else from white P, which lies higher) and orthorhombic S₈ (space group Fddd).", "Magnetism: no moments.", "r²SCAN had relaxed the crystal to 27.74 Å³ per atom.", "Band gap (B3LYP): 3.65 eV, indirect, from the zone-boundary point k = (0, 0.5, 0.5) to a point near k = (0.39, 0, 0). The least direct gap is 3.72 eV, at a point near k = (0.22, 0, 0). Spin–orbit coupling, which is left out, may narrow this gap. In our tests on 202 insulators with thallium, pooled over methods from PBE and r²SCAN to hybrids and G₀W₀, it took 0.15 eV off the gap in the median, and up to 1.0. On this structure r²SCAN's gap is 2.79 eV, and its least direct gap is 2.85 eV. Here k is in the reciprocal axes of the conventional cell."]}, "run_times": {"this_calculation": ["The learned potential PET-MAD, first guess at the structure, which DFT may not use (32 atoms): 10 s on 4 vCPUs (Intel Xeon).", "r²SCAN single point, 2 runs (32 atoms): 10 s (36 k-points) and 19 s (3×3×3 k-mesh, spin-polarised) on 16 vCPUs (AMD EPYC).", "r²SCAN single point (32 atoms, 8 k-points): 13 s on 4 vCPUs (AMD EPYC).", "r²SCAN relaxation, 2 runs (32 atoms): 25 s (54 k-points, 2 steps) and 26 s (3×3×3 k-mesh, 7 steps) on 16 vCPUs (AMD EPYC).", "B3LYP relaxation, 2 runs (32 atoms, 8 k-points): 70 s (2 steps) and 2.5 min (9 steps) on 32 vCPUs (Intel Xeon).", "r²SCAN single point with band energies, 3 runs (32 atoms, 8 k-points): from 7 s (bands at 7 k-points) to 22 s (bands at 37 k-points) on 16 vCPUs (AMD EPYC), summing to 51 s.", "B3LYP single point with band energies (32 atoms, 4 k-points, bands at 4 k-points): 27 s on 32 vCPUs (AMD EPYC).", "Together these used 2.8 vCPU-hours."]}}